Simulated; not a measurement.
{"formula": "MgZrNi2Sb2", "space_group": "I-42d", "property": "spin–orbit splittings at the band edges", "method": {"name": "r²SCAN with spin–orbit coupling", "program": "dft", "known_error": "In our tests on 11 semiconductors with no atom heavier than tellurium, r²SCAN's split-off energies were typically 5% under the measured ones (in Carrier and Wei, arXiv:cond-mat/0403409), while its gaps are usually too narrow, and its spin splittings have had only one test against measurement (Sakano et al., arXiv:1205.3005)."}, "notes": ["The bands, and so the gap, were made self-consistent with spin–orbit coupling, with no atom moved.", "Coordinates of k are in the reciprocal axes of the conventional cell."], "caution": "The crystal's structure or ground state is in some doubt; see the notes after the results.", "structure": {"cell": {"a": 6.079, "c": 12.156}, "sites": [["Mg", "4a", 0, 0, 0], ["Zr", "4b", 0, 0, 0.5], ["Ni", "8d", 0.261, 0.25, 0.125], ["Sb", "8c", 0, 0, 0.2457]], "relaxed_in": "r²SCAN", "starting_structure": "a calculated one from the Open Quantum Materials Database"}, "values": {"r²SCAN_gap_without_the_coupling_eV": 0.35, "r²SCAN_gap_with_the_coupling_eV": 0.34, "valence_top_at": "near k = (0.01, 0, 0.01)", "conduction_bottom_at": "near k = (0.01, 0, 0.01)", "valence_spin_splitting_meV": 5, "valence_spin_splitting_coefficient_α_eV_Å": 0.24, "conduction_spin_splitting_meV": 3, "conduction_spin_splitting_coefficient_α_eV_Å": 0.13}, "ground_state": {"method": "r²SCAN", "program": "dft", "energy_above_hull_meV_per_atom": 0, "magnetic_order": "none"}, "notes_on_the_results": {"notes": ["Without the coupling, the valence edge at Γ has three levels within 214 meV. With it, the second pair of levels there lies 197 meV lower than the first, and the third 252 meV lower. The closest fit to one threefold level has a split-off energy of 76 meV. That doesn't count as a value, since unrelated levels can fit an energy so far under their spread by chance.", "Without the coupling, the conduction edge isn't a threefold level that lies clear of the other bands, so it gets no split-off energy.", "Spins at the valence edge: the band's two branches lie 5.1 meV apart. The edge lies 0.012 Å⁻¹ from Γ, where time reversal makes them meet, and under 1 meV higher than the band there. Near Γ they part by 2αk, with a linear coefficient α of 0.24 eV Å across [0 0 1] and next to nothing along it. The spins turn the opposite way to k as k goes round the point, in Dresselhaus's pattern. Their component along any one axis makes up at most 50% of their squared length, with each direction of k weighted by its splitting squared. Rashba's pattern makes up 0% of the spins' squared length, with the same weights.", "Spins at the conduction edge: the band's two branches lie 2.7 meV apart. The edge lies 0.124 Å⁻¹ from Γ, where time reversal makes them meet, and under 1 meV lower than the band there. Near Γ they part by 2αk, with a linear coefficient α of 0.13 eV Å across [0 0 1] and next to nothing along it. The edge was found in a direction in which α is under 0.05 eV Å. The spins turn the opposite way to k as k goes round the point, in Dresselhaus's pattern. Their component along any one axis makes up at most 50% of their squared length, with each direction of k weighted by its splitting squared. Rashba's pattern makes up 0% of the spins' squared length, with the same weights.", "The remaining notes are on the crystal's structure and ground state.", "Without spin–orbit coupling, a narrow gap in r²SCAN of a compound of Sb, Te, Hg or Tl can be too wide as well as too narrow."]}, "run_times": {"this_property": ["r²SCAN+SOC single point with band energies (12 atoms, 75 k-points, with a search for the band edges over many further k-points): 51 s on 16 vCPUs (AMD EPYC)."]}}